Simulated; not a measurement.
{"formula": "GaPO3S", "space_group": "P1", "property": "Seebeck coefficient against doping and temperature", "of": {"carriers": "holes"}, "method": {"name": "Boltzmann equation at a constant relaxation time, on r²SCAN's bands with spin–orbit coupling", "program": "The DFT code and BoltzTraP2 26.3.1", "known_error": "In our only tests with gaps over 1 eV in r²SCAN, on three oxides and TiCoSb, whose gaps reach 2.2 eV, it fell short of all 14 measured coefficients, typically by a third."}, "notes": ["BoltzTraP2 interpolated the bands from 321 k-points that symmetry leaves distinct, and misses further points near the edges by about 1 meV.", "Each mass is that of one parabolic band with as many holes and the same conductivity or Seebeck coefficient.", "The values without an axis are for grains of all orientations side by side. In so low a symmetry the axes are the conductivity's principal ones, which are found anew at each doping and temperature.", "While one sign of carrier conducts, the coefficient depends on how the relaxation time changes with energy, and not on its length. The second set of values has scattering in proportion to the density of states, which in doped crystals missed measurements by more, nearly always falling short, and sometimes had the wrong sign.", "Doping only moves the Fermi level in the static crystal's bands, which is crude at 10²¹ per cm³. Phonon drag and polarons are left out, and whether the crystal can be so doped or so heated isn't calculated.", "The remaining notes are on the crystal's structure and ground state.", "The gap in r²SCAN is typically 20 to 30% too narrow, by our tests."], "caution": "Some of these results are doubtful; see the notes after them.", "structure": {"cell": {"a": 4.85, "b": 5.02, "c": 5.343, "alpha": 113.94, "beta": 92.69, "gamma": 117.66}, "sites": [["Ga", "1a", 0, 0, 0], ["P", "1a", 0.7447, 0.4918, 0.2382], ["O", "1a", 0.4117, 0.2733, 0.2646], ["O", "1a", 0.7332, 0.7451, 0.1532], ["O", "1a", 0.8479, 0.2773, 0.0122], ["S", "1a", 0.1071, 0.7341, 0.6072]], "relaxed_in": "r²SCAN", "starting_structure": "a calculated one from the Open Quantum Materials Database"}, "values": {"net_doping_per_cm3": [1e+18, 1e+19, 1e+20, 1e+21], "seebeck_coefficient_microvolt_per_K": {"300 K": [714, 516, 319, 137], "600 K": [785, 586, 388, 192], "900 K": [812, 614, 415, 216]}, "seebeck_coefficient_with_scattering_by_density_of_states_microvolt_per_K": {"300 K": [645, 447, 254, 86], "600 K": [734, 535, 338, 144], "900 K": [774, 576, 377, 178]}, "seebeck_coefficient_by_axis_microvolt_per_K": {"best conducting": {"300 K": [716, 518, 322, 138], "600 K": [785, 587, 389, 192], "900 K": [812, 613, 415, 215]}, "second": {"300 K": [713, 515, 319, 136], "600 K": [784, 585, 387, 191], "900 K": [811, 613, 414, 214]}, "third": {"300 K": [692, 494, 299, 129], "600 K": [790, 592, 395, 204], "900 K": [824, 626, 428, 230]}}, "conductivity_over_relaxation_time_1e18_per_ohm_m_s": {"300 K": [0.006, 0.06, 0.59, 5.2], "600 K": [0.0039, 0.039, 0.38, 3.4], "900 K": [0.0026, 0.026, 0.26, 2.4]}, "conductivity_over_relaxation_time_by_axis_1e18_per_ohm_m_s": {"best conducting": {"300 K": [0.01, 0.1, 1.0, 9.0], "600 K": [0.0066, 0.066, 0.66, 5.9], "900 K": [0.0045, 0.045, 0.44, 4.1]}, "second": {"300 K": [0.0068, 0.067, 0.67, 5.9], "600 K": [0.0043, 0.043, 0.43, 3.9], "900 K": [0.0029, 0.029, 0.29, 2.6]}, "third": {"300 K": [0.001, 0.01, 0.096, 0.74], "600 K": [0.00061, 0.0061, 0.06, 0.53], "900 K": [0.00043, 0.0043, 0.043, 0.39]}}, "fermi_level_below_the_valence_band_top_eV": {"300 K": [-0.15, -0.09, -0.03, 0.05], "600 K": [-0.37, -0.25, -0.13, 0.0], "900 K": [-0.61, -0.43, -0.25, -0.06]}, "conductivity_mass_in_electron_masses": {"300 K": [4.7, 4.7, 4.8, 5.4], "600 K": [7.3, 7.3, 7.4, 8.2], "900 K": [11, 11, 11, 12]}, "seebeck_mass_in_electron_masses": {"300 K": [5.5, 5.5, 5.5, 5.4], "600 K": [4.8, 4.8, 4.8, 4.5], "900 K": [3.9, 3.9, 3.9, 3.7]}, "highest_power_factor_over_relaxation_time_1e10_W_per_m_K2_s": {"300 K": 10, "600 K": 13, "900 K": 11}, "doping_at_that_power_factor_per_cm3": {"300 K": 7e+20, "600 K": 1e+21, "900 K": 1e+21}, "seebeck_coefficient_at_that_power_factor_microvolt_per_K": {"300 K": 165, "600 K": 192, "900 K": 216}, "gap_of_these_bands_eV": 4.27}, "ground_state": {"method": "r²SCAN", "program": "dft", "energy_above_hull_meV_per_atom": 57, "magnetic_order": "none"}, "notes_on_the_results": {"notes": ["The bands have a gap of 4.27 eV, against a gap of 4.27 eV without spin–orbit coupling.", "Within 0.3 eV of their top, the valence bands have maxima at the zone-boundary point k = (0.5, 0, −0.5) (one valley). Here k is in the reciprocal axes of the conventional cell. Valleys with a barrier of under 15 meV between them count as one.", "The highest power factor is sought among the dopings of 10¹⁷ to 10²¹ per cm³ that give the coefficient the carriers' own sign, and leave the Fermi level within 0.5 eV of the gap. At 600 and 900 K it is still rising at one of those limits."]}, "run_times": {"this_property": ["r²SCAN+SOC single point with band energies, 3 runs (6 atoms, 100 k-points): from 6 s (bands at 43 k-points) to 24 s (bands at 100 k-points) on 16 vCPUs, summing to 41 s.", "BoltzTraP2, band interpolation and Boltzmann transport (6 atoms, 6 bands, 321 irreducible k-points): 20 s on 4 vCPUs (AMD EPYC).", "BoltzTraP2, band interpolation and search for valleys (6 atoms, 6 bands, 321 irreducible k-points): 12 s on 4 vCPUs (AMD EPYC).", "Together these used 13 vCPU-minutes."]}}